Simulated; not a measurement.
{"formula": "La2IrSi2", "space_group": "C2/m", "property": "orbital make-up of the electronic states", "method": {"name": "r²SCAN, with Löwdin's projections of the states", "program": "our DFT code", "known_error": "In our tests on 61 crystals, our DFT code and VASP agreed within 0.05 eV on a centre and 1 point on a share nine times in ten, but another choice of orbitals often changes a share by 10 to 60% of itself, and typically moves a centre by 0.1 eV, or by 0.3 for an early metal's d and 0.7 for a metal's p."}, "notes": ["Our DFT code projects the states on free atoms' orbitals, made orthogonal by Löwdin's method, and our own script averages over energy, so counts and shares are approximate.", "A shell's centre is the mean energy of the middle 80% of its filled states, over all its element's atoms, and its marks are the means around their 10% and 90% points. Its count includes its share of the bonds, so a formally empty shell has one too.", "Energies are from the Fermi level, and states are counted down to −12 eV, or −17 for La 5d and Si 3p. A shell may have gaps between its marks, so its centre is a mean and needn't be a level. Weight in a distant band can pull a mark far out, and the centre too.", "Densities of states are of both spins, and are converged to about 5%, except beside narrow peaks and in dips. Those at the Fermi level are averaged over about 0.1 eV, so beside a steep edge they take in its tail.", "The rest of the states lies in shells that aren't named, such as most elements' outer s, or in no orbital, as between the atoms. Most metals' empty p shells aren't projected on, so their neighbours' counts and shares take in part of that weight.", "The d shell of La is wide enough to take in part of the neighbours' states, so its weight in the filled states and at the Fermi level can be too high.", "The f shell of La is empty in the free atom, so its count is mixed in from other states, and its weight in the filled states and at the Fermi level depends much on the projection.", "These states are calculated without spin–orbit coupling, which would split Ir 5d."], "values": {"filled_shells": {"La 5d": {"electrons_per_atom": 2.1, "centre_eV": -2.39, "lower_mark_eV": -6.9, "upper_mark_eV": -0.3}, "La 4f": {"electrons_per_atom": 0.2, "centre_eV": -1.7, "lower_mark_eV": -4.5, "upper_mark_eV": -0.3}, "Ir 5d": {"electrons_per_atom": 8.0, "centre_eV": -2.78, "lower_mark_eV": -4.4, "upper_mark_eV": -1.1}, "Si 3p": {"electrons_per_atom": 2.9, "centre_eV": -2.65, "lower_mark_eV": -5.9, "upper_mark_eV": -0.6}}, "states_at_the_fermi_level_per_eV_per_atom": 0.75, "mean_states_per_eV_per_atom_in_ranges_from_the_fermi_level": {"−1.5 to 0 eV": 0.71, "−0.3 to 0 eV": 0.64, "0 to 0.3 eV": 0.59, "0 to 1.5 eV": 0.62}, "shares_at_the_fermi_level_percent": {"La 5d": 46, "Si 3p": 25, "Ir 5d": 14, "La 4f": 5, "the rest": 10}, "states_at_the_fermi_level_per_eV_per_atom_of_its_element": {"La 5d": 0.87, "La 4f": 0.09, "Ir 5d": 0.51, "Si 3p": 0.47}}, "structure": {"cell": {"a": 11.287, "b": 4.248, "c": 11.026, "beta": 117.75}, "sites": [["La", "4i", 0.1079, 0, 0.3994], ["La", "4i", 0.2881, 0, 0.8581], ["Ir", "4i", 0.4541, 0, 0.1928], ["Si", "4i", 0.0353, 0, 0.9128], ["Si", "4i", 0.3994, 0, 0.3855]], "relaxed_in": "r²SCAN", "starting_structure": "a calculated one from the Alexandria database"}, "ground_state": {"method": "r²SCAN", "program": "our DFT code", "energy_above_hull_meV_per_atom": 48, "magnetic_order": "none"}, "notes_on_the_results": {"notes": ["Within 1.5 eV of the Fermi level the density of states, per eV and atom and averaged over about 0.1 eV, is highest (0.92) at −1.45 eV. It stays above half of that from −1.83 to −0.38 eV, which reaches beyond those 1.5 eV. Within 1.5 eV of the Fermi level it is lowest (0.43) at −0.35 eV."]}, "run_times": {"this_property": ["Our DFT code, r²SCAN single point with density of states (10 atoms, 9×9×9 k-mesh, 17×17×17 k-mesh for the density of states): 1.8 min on 16 vCPUs (AMD EPYC)."]}}